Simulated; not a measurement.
{"formula": "BaAl(BO3)F2", "space_group": "P-62c", "property": "point defect", "of": {"defect": "F vacancy"}, "method": {"name": "r²SCAN supercell at one k-point, searched from several starting structures in PBEsol, corrected for its size, and set against HSE06's band edges", "program": "VASP 6.6.1, with our DFT code for the band edges and the permittivity, and pydefect 0.10.1 for the correction", "known_error": "Seven anion vacancies' levels were 0.6 eV from measured ones on average; formation energies were 0.5 eV off for Schottky and Frenkel pairs, nearly all in halides, and a like calculation of neutral oxygen vacancies was 0.8 eV off."}, "notes": ["Charges from +1 to −1 were calculated, in a supercell of 64 atoms whose images lie 9.8 Å apart. There, at one mean-value k-point, away from Γ, VASP relaxed five defect structures with PBEsol, and then, with r²SCAN, the best at each charge that the defect held. A relaxation stops, often at its first step in the second functional, once it is predicted to gain under 4 meV more in the first or 8 meV in the second, and that gain is counted. One that runs out of steps may have up to 50 meV left. The size correction (after Kumagai and Oba) uses a static permittivity of 8.7 to 9.3 by axis.", "The remaining notes are on the crystal's structure and ground state.", "The gap in r²SCAN is typically 20 to 30% too narrow, by our tests."], "caution": "Some of these results are doubtful; see the notes after them.", "structure": {"cell": {"a": 4.887, "c": 9.373}, "sites": [["Ba", "2a", 0, 0, 0], ["Al", "2c", "1/3", "2/3", 0.25], ["B", "2d", "2/3", "1/3", 0.25], ["O", "6h", 0.3829, 0.0555, 0.25], ["F", "4f", "1/3", "2/3", 0.0538]], "relaxed_in": "r²SCAN", "starting_structure": "a measured one from the Crystallography Open Database"}, "values": {"host_band_gap_eV": 8.3, "stable_charges": [1, 0, -1], "further_charges_may_be_stable": true, "transition_levels": [{"charges": "+1/0", "above_valence_band_eV": 6.05, "below_conduction_band_eV": 2.25}, {"charges": "0/-1", "above_valence_band_eV": 6.47, "below_conduction_band_eV": 1.83}], "formation_energy_with_fermi_level_at_valence_band_top_eV": {"+1": -4.21, "0": 1.84, "-1": 8.31}, "formation_energy_with_fermi_level_in_mid_gap_eV": -0.06, "growth_for_these_energies": {"favours_the_defect": "most", "chemical_potentials_from_elements_at_0_K_eV": {"F": -5.04}, "in_equilibrium_with": ["solid BaF₂ from the Materials Project", "solid Ba₃B₆O₁₁F₂ from the Materials Project", "solid BaB₆ from the Materials Project", "solid Ba₇Al₆₄O₁₀₃ from the Materials Project"]}, "opposite_growth": {"chemical_potentials_from_elements_at_0_K_eV": {"F": -3.04}, "in_equilibrium_with": ["O₂ gas at 1000 K and 1 bar", "solid Al₆(BO₃)₅F₃ from the Materials Project", "solid Ba₃Al₂F₁₂ from the Materials Project", "solid BaB₄O₇ from the Materials Project"], "adds_to_formation_energy_eV": 2.01}, "unpaired_electrons": {"+1": 0, "0": 1, "-1": 0}, "capture_of_a_carrier": {"charge_before": 0, "captures": "hole", "zero_phonon_line_eV": 6.05, "relaxation_energy_eV": 1.89, "mean_phonon_energy_meV": 61, "huang_rhys_factor": 30.9, "classical_barrier_to_nonradiative_capture_eV": 2.29, "emission_peak_if_radiative_eV": 4.16, "emission_width_at_300_K_eV": 0.88}}, "ground_state": {"method": "r²SCAN", "program": "our DFT code", "energy_above_hull_meV_per_atom": 0, "magnetic_order": "none"}, "notes_on_the_results": {"notes": ["Aligned by the mean electrostatic potential, HSE06's valence-band top lies 0.91 eV below r²SCAN's, and its conduction-band bottom 0.21 eV above r²SCAN's, whose gap is 7.18 eV with the supercell's settings. Unless it is said below, a deep level stays put while those edges move, so its depth changes by that edge's shift.", "At a charge of +1, its nearest Al (at first 1.84 Å away) moves about 0.2 Å outwards. At a charge of 0, with one unpaired electron and 84% of the atoms' spin on one Al, three O and three Ba, its nearest Al (at first 1.84 Å away) moves by under 0.05 Å on average. At a charge of −1, its nearest Al (at first 1.84 Å away) moves about 0.6 Å inwards.", "At a charge of 0 the defect can capture a hole from the valence-band top, which frees 6.05 eV. The atoms then move, by 3.5 amu^½ Å in mass-weighted distance, and give 1.89 eV to phonons, so the emission peaks at 4.16 eV. Of that relaxation, 0.58 eV is the correction for the cell's size, mostly for the ions' polarisation beyond it. The motion and its forces are only those within the cell. By the forces that set off that motion, the phonons' mean energy is 61 meV, and so the Huang–Rhys factor is 31. That makes the band 0.80 eV wide at half its height in the cold, and 0.88 eV at 300 K. The two states' parabolas cross 2.3 eV up, which is the classical barrier to capture without light. Any error in HSE06's gap passes into these energies. Stiff modes rule the phonons' mean energy, so the Huang–Rhys factor is a lower bound. The hole is taken from its band's edge, though by this method it first traps itself in this crystal, by 1.19 eV, which would lower the zero-phonon line by as much. In our tests in GaN, this method's emission peaks were 0.15 to 0.9 eV too low.", "With the Fermi level at the conduction-band bottom, O on F's site and a distant vacancy of O together cost 2.0 eV less, so there this vacancy may turn into such a pair.", "F₂ and O₂ are taken as no richer than at 1000 K and 1 bar, and all else is at 0 K. With the Fermi level less than 4.21 eV above the valence-band top its energy is below zero, so it would form until it had pushed the Fermi level back.", "HSE06 often makes so wide a gap too narrow, by a few tenths of an eV or, in the widest, by over 2 eV, so levels may lie further from one edge or both than is given, and one just inside the true gap may be missed. The edges' error also passes into the formation energies of charged states, and of those with a shallow or localised carrier.", "The remaining notes are on the crystal's structure and ground state.", "The crystal's relaxation began in space group P-6 with 16 atoms in the primitive cell, and ended within 0.03 Å of the higher symmetry of space group P-62c."]}, "run_times": {"this_property": ["Our DFT code, r²SCAN single point (16 atoms, 75 k-points): 14 s on 4 vCPUs (AMD EPYC).", "Our DFT code, HSE06 single point with band energies (16 atoms, 32 k-points, bands at 2 k-points): 30 s on 16 vCPUs (AMD EPYC).", "Our DFT code, r²SCAN single point with band energies (16 atoms, 108 k-points, bands at 4 k-points): 13 s on 4 vCPUs (AMD EPYC).", "Our DFT code, r²SCAN DFPT Γ-point phonons, permittivity and Born charges with their ground state (16 atoms, 75 k-points, further k-points of its own for the field's response): 26 s on 16 vCPUs (AMD EPYC).", "pydefect, finite-size charge corrections, 6 runs: 2 s each on 4 vCPUs, summing to 12 s.", "Its runs, timed or not, include those on the perfect crystal, and any on an element, but not those behind its hull of competing phases."]}}